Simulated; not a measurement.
{"formula": "Sr13Ir2", "space_group": "P-1", "property": "electric field gradients and quadrupole couplings", "method": {"name": "r²SCAN", "program": "our DFT code", "known_error": "In our tests on 74 crystals, none a known magnet or with a U, 83 quadrupole couplings lay typically 10% from the measured ones, but small ones can be far off, and in four salts with nearly degenerate d orbitals Fe's Mössbauer splittings were mostly 1.6 to 3 times too large."}, "notes": ["The gradients are for atoms at rest. Vzz is the tensor's principal value of largest size. A coupling is the size of eQVzz/h, for the isotope's tabulated quadrupole moment Q (Stone, IAEA, INDC(NDS)-0833, 2021). A site's number counts its element's sites in the structure's order. The gradients are calculated with harder PAW data than usual, which can change the gradients at elements other than Ir by about a tenth.", "Spin–orbit coupling is left out, which can move the gradients at and beside Ir. In our tests it moved some heavy elements' by next to nothing, and Bi's in Bi₂Se₃ by over half.", "The gradient at Ir is less sure than the known error says. In our repeats of gradients over 0.3 × 10²¹ V/m² that passed our other checks, our DFT code's and VASP's sizes differed by over a quarter at 17 of 48 sites of Ni and 12 of 44 of Ir, against 4% of all others."], "caution": "Some of these results are doubtful; see the notes after them.", "values": {"sites": {"Sr1": {"Vzz_1e21_V_per_m2": -8.11, "asymmetry": 0.02, "isotope": "87Sr", "quadrupole_coupling_size_MHz": 59.8, "highest_NQR_line_MHz": 9.97}, "Sr2": {"Vzz_1e21_V_per_m2": -4.03, "asymmetry": 0.07, "isotope": "87Sr", "quadrupole_coupling_size_MHz": 29.8, "highest_NQR_line_MHz": 4.96}, "Sr3": {"Vzz_1e21_V_per_m2": -3.93, "asymmetry": 0.04, "isotope": "87Sr", "quadrupole_coupling_size_MHz": 29.0, "highest_NQR_line_MHz": 4.83}, "Sr4": {"Vzz_1e21_V_per_m2": -0.22, "asymmetry": 0.46, "isotope": "87Sr", "quadrupole_coupling_size_MHz": 1.65, "highest_NQR_line_MHz": 0.27}, "Sr5": {"Vzz_1e21_V_per_m2": -4.22, "asymmetry": 0.07, "isotope": "87Sr", "quadrupole_coupling_size_MHz": 31.1, "highest_NQR_line_MHz": 5.18}, "Sr6": {"Vzz_1e21_V_per_m2": -4.41, "asymmetry": 0.06, "isotope": "87Sr", "quadrupole_coupling_size_MHz": 32.5, "highest_NQR_line_MHz": 5.42}, "Sr7": {"Vzz_1e21_V_per_m2": -3.93, "asymmetry": 0.07, "isotope": "87Sr", "quadrupole_coupling_size_MHz": 29.0, "highest_NQR_line_MHz": 4.83}}}, "structure": {"cell": {"a": 7.476, "b": 9.634, "c": 11.37, "alpha": 64.96, "beta": 83.37, "gamma": 82.7}, "sites": [["Sr", "1a", 0, 0, 0], ["Sr", "2i", 0.0851, 0.8548, 0.6969], ["Sr", "2i", 0.1358, 0.7036, 0.3793], ["Sr", "2i", 0.2329, 0.5312, 0.0812], ["Sr", "2i", 0.3028, 0.3743, 0.7684], ["Sr", "2i", 0.375, 0.2279, 0.4733], ["Sr", "2i", 0.4776, 0.069, 0.1588], ["Ir", "2i", 0.1923, 0.1142, 0.7335]], "relaxed_in": "r²SCAN", "starting_structure": "a calculated one from the Open Quantum Materials Database"}, "ground_state": {"method": "r²SCAN", "program": "our DFT code", "energy_above_hull_meV_per_atom": 11, "magnetic_order": "ferromagnetic", "kind_of_order_is_decided_in_this_method": false}, "notes_on_the_results": {"notes": ["The run for the nuclei lost most of the crystal's weak moments, so its values aren't those of the magnetic state.", "At Ir, a coarser mesh of k-points changes the gradient by 5%.", "By Löwdin's projections, Ir's d orbitals hold 8.37 electrons, and dxy + dx²−y² − (dxz + dyz)/2 − dz² is −0.01, with z along the axis of Vzz. These counts move charge from anions to cations, so they compare only between sites with like neighbours, and to about 0.03 electron. A positive imbalance makes Vzz more positive, but uneven p orbitals, which aren't counted, often outweigh it.", "At Sr1, Sr2, Sr3, Sr4, Sr5, Sr6 and Sr7, a coarser mesh of k-points may change the gradient by up to a quarter, or by 0.04 × 10²¹ V/m² where it is small.", "The remaining notes are on the crystal's structure and ground state.", "The magnetic order is undecided, since a rougher run with opposed spins, which are slight within the atomic spheres, ended near or below parallel spins and wasn't followed up. DFT often gives a metal weak moments that the real one lacks, so this one's may not be real."]}, "run_times": {"this_property": ["Our DFT code, r²SCAN single point with electric field gradients (15 atoms, 294 k-points, spin-polarised, 800 eV cutoff): 27 min on 32 vCPUs (AMD EPYC).", "Our DFT code, r²SCAN single point with electric field gradients (15 atoms, 140 k-points, spin-polarised, 800 eV cutoff): 21 min on 16 vCPUs (AMD EPYC).", "Our DFT code, r²SCAN single point, 2 runs (15 atoms, 140 k-points, spin-polarised): 9.5 to 12 min each on 16 vCPUs (AMD EPYC).", "Together these used 25 vCPU-hours."]}}